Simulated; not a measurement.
{"formula": "Ag2Mo2O7", "space_group": "P2_1/c", "property": "relaxed structure and formation energy", "method": {"name": "r²SCAN", "program": "dft", "known_error": "On oxides and halides in our tests, it missed measured formation enthalpies by 0.07 eV per atom and volumes by 1% on average. Its competing phases and elements may have used any of our builds. Put on one zero, their energies agreed within 0.13 meV per atom in nine of ten, but about one magnetic run in fifty ended in another state."}, "notes": ["A learned potential took the relaxation's first steps, and DFT finished it. No distortion of lower symmetry was looked for, except any that an order of spins or orbitals brings, so the crystal may be unstable against one.", "The hull is built from a list of measured and predicted phases of these elements, in the same method. Most of those were relaxed by a learned potential and then loosely by DFT, which in a few left the potential's cell as it was.", "In our tests the cohesive energies of 22 transition metals missed by 0.4 eV per atom on average, and a compound carries its elements' errors in proportion.", "A label such as Ag1 counts that element's sites, in the structure's order.", "The formation energy is relative to fcc Ag, bcc Mo and O₂ molecules.", "r²SCAN puts Cu's and Ag's filled d levels too high, so such a compound's gap is typically 0.8 to 1.5 eV too narrow, and can close."], "values": {"formation_energy_eV_per_atom": -1.599, "energy_above_hull_meV_per_atom": 0, "cohesive_energy_eV_per_atom": 4.95, "band_gap_eV": 2.14, "gap_is_direct": false, "least_direct_gap_eV": 2.17, "density_g_per_cm3": 5.82, "volume_Å3_per_atom": 13.48, "magnetic_order": "none", "dimensions_of_bonding": 3, "is_polar": false, "nearest_neighbours_Å": {"Mo–O": 1.74, "Ag–O": 2.3}, "neighbours": {"Ag1": "6 O (5 at 2.37 to 2.47 and 1 at 2.92 Å) and 1 Ag at 2.99 Å [1 more O at 3.25 Å]", "Ag2": "6 O at 2.30 to 2.72 Å [1 more O at 3.21 Å]", "Mo1": "6 O (3 at 1.74 to 1.80 and 3 at 2.07 to 2.40 Å) [MoO₆ octahedron, uneven bonds, angles 71 to 106°]", "Mo2": "6 O (4 at 1.74 to 1.93 and 2 at 2.16 to 2.34 Å) [MoO₆ octahedron, uneven bonds, angles 72 to 107°]", "O1": "1 Mo at 1.75 Å and 3 Ag (1 at 2.37, 1 at 2.49 and 1 at 2.92 Å)", "O2": "3 Mo (1 at 1.93, 1 at 2.16 and 1 at 2.40 Å) and 1 Ag at 2.41 Å", "O3 and O7": "1 Mo at 1.74 Å and 2 Ag at 2.37 to 2.43 Å", "O4": "2 Mo at 1.80 and 2.34 Å and 1 Ag at 2.30 Å", "O5": "3 Mo (1 at 1.91, 1 at 2.07 and 1 at 2.16 Å)", "O6": "1 Mo at 1.74 Å and 3 Ag (1 at 2.47, 1 at 2.51 and 1 at 2.72 Å)"}, "shortest_distances_of_other_pairs_Å": {"Mo–Mo": 3.29, "Ag–Mo": 3.44}, "lowest_mixture_of_other_formulas": [{"formula": "Ag4Mo5O17", "space_group": "P-1", "share_of_atoms": 0.788, "formation_energy_eV_per_atom": -1.674, "structure_is_by_analogy": true}, {"formula": "Ag2MoO4", "space_group": "Fd-3m", "share_of_atoms": 0.212, "formation_energy_eV_per_atom": -1.314, "structure_is_from": "the Materials Project"}], "energy_above_that_mixture_meV_per_atom": -2}, "measured": ["Measured on Ag2Mo2O7 (P-1): band gap 2.63 eV (diffuse reflectance).", "Measured on Ag2Mo2O7 (P-1): smallest direct gap 2.71 eV (diffuse reflectance).", "Measured on Ag2Mo2O7 (P-1): volume 13.37 Å³/atom (diffraction).", "Measured on Ag2Mo2O7 (P-1): volume 13.36 Å³/atom (diffraction)."], "structure": {"cell": {"a": 6.1, "b": 13.152, "c": 7.904, "beta": 110.77}, "sites": [["Ag", "4e", 0.0374, 0.0931, 0.4046], ["Ag", "4e", 0.4245, 0.7284, 0.9721], ["Mo", "4e", 0.021, 0.1234, 0.8993], ["Mo", "4e", 0.4728, 0.0058, 0.1996], ["O", "4e", 0.0643, 0.6237, 0.8369], ["O", "4e", 0.1513, 0.0432, 0.1544], ["O", "4e", 0.1699, 0.2373, 0.9694], ["O", "4e", 0.2545, 0.6386, 0.5684], ["O", "4e", 0.3217, 0.0448, 0.9158], ["O", "4e", 0.3908, 0.6224, 0.2265], ["O", "4e", 0.439, 0.0705, 0.6089]], "relaxed_in": "r²SCAN", "before_relaxation": {"source": "a calculated one from the Materials Project", "space_group": "P2_1/c", "cell": {"a": 6.197, "b": 13.398, "c": 8.084, "beta": 110.31}, "sites": [["Ag", "4e", 0.0429, 0.0954, 0.408], ["Ag", "4e", 0.4222, 0.7276, 0.9723], ["Mo", "4e", 0.0221, 0.1215, 0.8981], ["Mo", "4e", 0.4696, 0.005, 0.1972], ["O", "4e", 0.0616, 0.6231, 0.8366], ["O", "4e", 0.1482, 0.043, 0.1544], ["O", "4e", 0.1704, 0.2357, 0.9657], ["O", "4e", 0.2542, 0.6392, 0.5697], ["O", "4e", 0.3213, 0.0435, 0.9181], ["O", "4e", 0.3929, 0.6207, 0.2259], ["O", "4e", 0.4421, 0.0713, 0.6125]]}}, "notes_on_the_results": {"notes": ["Through its 6 O, Ag1 shares edges with 3 Ag and 1 Mo, and corners with 2 Ag (Ag–O–Ag 102 to 124°) and 6 Mo. Through its 6 O, Ag2 shares edges with 2 Ag, and corners with 4 Ag (Ag–O–Ag 99 to 124°) and 7 Mo. Through its 6 O, Mo1 shares edges with 1 Ag and 3 Mo, and corners with 6 Ag and 1 Mo (Mo–O–Mo 149°). Through its 6 O, Mo2 shares edges with 3 Mo, and corners with 7 Ag and 1 Mo (Mo–O–Mo 149°).", "Another structure of this formula, one from Alexandria in space group P-1, lies 1 meV per atom above the crystal, which counts as a tie, and has nearly the same volume.", "The relaxed crystal is itself among the listed phases, one from the Materials Project, and the Materials Project or the COD lists a sample in its space group.", "No moments survive from a start with parallel spins.", "The band gap is indirect, from a point near k = (0.53, 0.12, −0.29) to the zone-boundary point k = (0.5, 0.5, −0.5). At their nearest, the two edges' k-points lie 0.27 Å⁻¹ apart. The least direct gap lies at a point near k = (0.54, 0.29, −0.35). Here k is in the reciprocal axes of the conventional cell."]}, "run_times": {"relaxation_and_ground_state": ["The learned potential PET-MAD, first guess at the structure, which DFT may not use (44 atoms): 21 s on 4 vCPUs (AMD EPYC).", "r²SCAN single point, 2 runs (44 atoms): 21 s (20 k-points, spin-polarised) and 23 s (90 k-points) on 16 vCPUs (AMD EPYC).", "r²SCAN relaxation (44 atoms, 20 k-points, 8 steps): 25 s on 16 vCPUs (AMD EPYC).", "r²SCAN single point with band energies, 3 runs (44 atoms, 20 k-points): from 21 s (bands at 23 k-points) to 35 s (bands at 70 k-points) on 16 vCPUs (AMD EPYC), summing to 85 s.", "Together these used 42 vCPU-minutes."]}}